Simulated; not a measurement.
{"material": "Sb(0001) on La₂SiO₅(−101) (X1 oxyorthosilicate structure)", "family": "metal films on oxides and halides", "design": {"metal": "Sb(0001)", "substrate": "La2SiO5(-101)"}, "interface": "Sb(0001) on La₂SiO₅(−101) (X1 oxyorthosilicate structure)", "metal_structure": "α-arsenic", "model": "A clean film on a clean face, at 0 K. It is strained to a common cell with at least six of its atoms to a layer, and never to a smaller one or a multiple of that, even where the two lattices match, so it usually meets the face at many different sites. The work of adhesion is the work to part them, or twice the metal's surface energy if that is less. The contact angle follows from it by the Young–Dupré equation.", "method": "r²SCAN+rVV10 with PAW at 450 eV, in the DFT code. The learned potential PET-MAD searched for the face's reconstruction and the film's placing, and DFT relaxed the lowest that it found, with the ceramic's lower half held and the film's outer layers rigid. There is no dipole correction. Each material's crystal and surface energy, and an insulator's band edges, were calculated once beforehand, and aren't among this design's timed runs.", "check_against_measurements": {"summary": "The work of adhesion was compared with published wetting, mostly read at second hand (Harding 1970, Ogino 1973, Li 1992, Gladkikh 2015, and others). Nearly all is of liquid drops, whose works were divided by 0.78, the median ratio of the liquids' measured tensions to the calculated surface energies. On 46 pairs, changes were 0.73 J/m² off, against 0.84 for predicting none, but changes of substrate alone were no better than predicting none, and Fe, Co and Ni on silica came out about 1 J/m² too low. So the least change is supported only for a change of metal. A single contact angle, fitted to all pairs, does better, at 0.60. Pairs that reacted in the laboratory were left out, though some are allowed here, such as Ti on MgO. The angle was not scored, and the height and the barrier are unchecked. Three pairs that were found later, on Y₂O₃ and BaTiO₃, were missed by 0.4 to 0.6 J/m², and leave those figures nearly as they are. Only 16 of the listed crystals were compared, so the rest are unchecked, as are films of Sb, Bi and compounds.", "properties": {"work of adhesion": {"bar": "missed, with an error in a change of 0.73 J/m² where at most 0.45 was allowed, and 73% of signs right where 80% were needed", "least_change_taken_as_resolved": "0.8 J/m²"}}, "failed": {"a work of adhesion's change between two substrates": "an error in a change of 0.68 J/m², against a bar of 0.45 and 0.60 for predicting no change"}}, "warnings": ["To fit the cell, the film is strained by over 7% in one direction, far more than a thick film would hold. The work to part is that strained film's, while the metal's surface energy, which sets the contact angle and caps the work of adhesion, is the unstrained one."], "work_of_adhesion_J_per_m2": 0.35, "work_to_part_J_per_m2": 0.35, "work_to_part_before_sides_relax_J_per_m2": 0.37, "work_to_part_by_PET_MAD_J_per_m2": 0.2, "given_back_as_sides_relax_J_per_m2": {"film": 0.01, "ceramic": 0.01}, "contact_angle_degrees": 80, "metal_surface_energy_J_per_m2": 0.3, "ceramic_surface_energy_mean_of_both_faces_J_per_m2": 0.92, "first_layer_above_highest_ceramic_atom_angstrom": 2.49, "first_layer_to_nearest_ceramic_atom": {"Sb–O": {"least_angstrom": 3.12, "mean_angstrom": 3.38, "film_atoms": 9, "film_atoms_near_the_least": 5, "near_means_within_angstrom": 0.35}, "Sb–La": {"least_angstrom": 3.57, "mean_angstrom": 3.94, "film_atoms": 9, "film_atoms_near_the_least": 6, "near_means_within_angstrom": 0.35}, "Sb–Si": {"least_angstrom": 3.77, "mean_angstrom": 4.36, "film_atoms": 9, "film_atoms_near_the_least": 3, "near_means_within_angstrom": 0.35}}, "in_the_top_angstrom_of_a_cell_of_the_bare_face": "5 O and 2 La", "area_angstrom2": 144.9, "film_principal_strains": [0.0723, -0.0746], "angle_as_laid_between_film_shortest_in_plane_bond_and_face_shortest_repeat_degrees": 14.6, "k_mesh": [2, 2, 1], "electron_barrier_with_HSE06_edges_eV": 3.65, "ceramic_HSE06_gap_on_its_mesh_eV": 6.28, "barrier_range_over_the_middle_atoms_eV": 0.36, "barrier_definition": "The bulk's HSE06 conduction edge, lined up on the electrostatic potential at the slab's middle atoms, less the slab's r²SCAN+rVV10 Fermi level. The range is the span of those atoms' line-ups. That span is between single sites of a thin, relaxed slab, and isn't the mean's error. In 173 test designs the innermost atoms alone moved the mean by at most about 0.25 eV.", "bulk_HSE06_and_r2SCAN_edges_seconds_on_16_CPUs": 377, "crystals": ["La₂SiO₅ is indexed in P21/c, with a = 9.288 Å, b = 7.463 Å, c = 7.031 Å, β = 108.5°, as DFT relaxed it. It started from the Materials Project's entry mp-5152, which PET-MAD relaxed first.", "Sb is indexed in R-3m, with a = 4.328 Å, c = 11.344 Å, as DFT relaxed it. It started from the Crystallography Open Database's entry 9009655, which PET-MAD relaxed first."], "structure_relaxed_by_PET_MAD": {"cell_angstrom": [[-9.705, 7.463, 0.0], [-9.705, -7.463, 0.0], [0.0, 0.0, 34.605]], "elements": ["O", "O", "O", "O", "O", "O", "O", "O", "O", "O", "La", "La", "La", "La", "Si", "Si", "Si", "Si", "La", "La", "La", "La", "O", "O", "O", "O", "O", "O", "O", "O", "O", "O", "O", "O", "O", "O", "O", "O", "O", "O", "O", "O", "La", "La", "La", "La", "Si", "Si", "Si", "Si", "La", "La", "La", "La", "O", "O", "O", "O", "O", "O", "O", "O", "O", "O", "O", "O", "O", "O", "O", "O", "O", "O", "O", "O", "La", "La", "La", "La", "Si", "Si", "Si", "Si", "La", "La", "La", "La", "O", "O", "O", "O", "O", "O", "O", "O", "O", "O", "O", "O", "O", "O", "O", "O", "O", "O", "O", "O", "La", "La", "La", "La", "Si", "Si", "Si", "Si", "La", "La", "La", "La", "O", "O", "O", "O", "O", "O", "O", "O", "O", "O", "Sb", "Sb", "Sb", "Sb", "Sb", "Sb", "Sb", "Sb", "Sb", "Sb", "Sb", "Sb", "Sb", "Sb", "Sb", "Sb", "Sb", "Sb", "Sb", "Sb", "Sb", "Sb", "Sb", "Sb", "Sb", "Sb", "Sb", "Sb", "Sb", "Sb", "Sb", "Sb", "Sb", "Sb", "Sb", "Sb", "Sb", "Sb", "Sb", "Sb", "Sb", "Sb", "Sb", "Sb", "Sb", "Sb", "Sb", "Sb", "Sb", "Sb", "Sb", "Sb", "Sb", "Sb"], "positions_angstrom": [[-1.15, 0.616, 5.5], [-10.854, 0.616, 5.5], [-14.304, -3.569, 5.762], [-14.304, 3.894, 5.762], [-7.136, 2.738, 5.928], [-7.136, -4.725, 5.928], [-12.169, -1.864, 6.047], [-2.465, -1.864, 6.047], [-16.858, -0.92, 6.165], [-7.154, -0.92, 6.165], [-12.216, -4.778, 6.361], [-12.216, 2.685, 6.361], [-8.574, 0.905, 6.425], [-8.574, -6.558, 6.425], [-11.404, -0.537, 6.542], [-1.699, -0.537, 6.542], [-5.698, 3.066, 6.633], [-15.403, 3.066, 6.633], [-8.412, 4.7, 6.858], [-8.412, -2.763, 6.858], [-14.547, -1.312, 6.825], [-4.842, -1.312, 6.825], [-9.968, -4.585, 7.126], [-9.968, 2.878, 7.126], [-4.922, 1.775, 7.206], [-14.626, 1.775, 7.206], [-10.046, -0.945, 7.402], [-10.046, 6.518, 7.402], [-2.771, 0.322, 7.454], [-12.476, 0.322, 7.454], [-6.142, 4.211, 7.765], [-6.142, -3.252, 7.765], [-12.368, -4.26, 8.635], [-12.368, 3.203, 8.635], [-15.762, -0.319, 8.937], [-6.057, -0.319, 8.937], [-8.469, 0.986, 8.927], [-8.469, -6.477, 8.927], [-13.64, -1.86, 9.116], [-3.936, -1.86, 9.116], [-8.627, 4.664, 9.195], [-8.627, -2.799, 9.195], [-3.975, 1.092, 9.443], [-13.679, 1.092, 9.443], [-10.063, -4.665, 9.576], [-10.063, 2.798, 9.576], [-12.899, -3.145, 9.734], [-12.899, 4.318, 9.734], [-7.126, 0.577, 9.789], [-16.83, 0.577, 9.789], [-9.979, -0.926, 9.946], [-9.979, 6.537, 9.946], [-16.055, -2.574, 10.086], [-6.35, -2.574, 10.086], [-1.666, 0.945, 10.34], [-11.371, 0.945, 10.34], [-6.379, 1.868, 10.385], [-16.083, 1.868, 10.385], [-11.535, -2.76, 10.556], [-11.535, 4.703, 10.556], [-13.946, -4.008, 10.637], [-13.946, 3.455, 10.637], [-17.392, -0.508, 10.896], [-7.688, -0.508, 10.896], [-4.08, 0.495, 11.83], [-13.81, 0.512, 11.835], [-7.574, 3.995, 12.103], [-7.592, -3.414, 12.086], [-9.989, -4.666, 12.183], [-9.977, 2.756, 12.163], [-15.119, -1.855, 12.322], [-5.414, -1.858, 12.323], [-10.154, -0.933, 12.38], [-10.141, 6.502, 12.378], [-5.444, 2.573, 12.655], [-15.172, 2.607, 12.653], [-1.809, 0.935, 12.799], [-11.547, 0.95, 12.791], [-14.396, -0.561, 12.942], [-4.662, -0.58, 12.94], [-8.622, 3.129, 13.007], [-8.634, -4.261, 13.01], [-11.484, -2.768, 13.18], [-11.462, 4.677, 13.186], [-17.554, -1.113, 13.297], [-7.866, -1.032, 13.282], [-12.855, -4.671, 13.544], [-12.913, 2.815, 13.542], [-7.882, 1.837, 13.609], [-7.882, -5.538, 13.624], [-13.066, -0.958, 13.824], [-3.33, -0.984, 13.81], [-5.734, 0.326, 13.773], [-15.485, 0.322, 13.776], [-9.168, 4.228, 14.105], [-9.164, -3.149, 14.106], [-5.61, 3.184, 14.951], [-5.687, -4.143, 14.945], [-18.716, -0.299, 15.232], [-9.102, -0.286, 15.287], [-1.754, 0.92, 15.344], [-11.509, 1.008, 15.312], [-16.65, -1.906, 15.481], [-6.894, -1.688, 15.503], [-11.562, -2.803, 15.62], [-11.539, 4.607, 15.621], [-6.909, 1.219, 15.941], [-16.71, 1.377, 15.892], [-13.053, -4.699, 15.934], [-13.112, 2.804, 15.926], [-6.098, 4.321, 16.061], [-6.137, -2.995, 16.064], [-10.078, -6.937, 16.166], [-10.156, 0.622, 16.172], [-12.998, -0.852, 16.358], [-3.185, -0.903, 16.382], [-9.288, 4.666, 16.431], [-9.36, -2.585, 16.414], [-4.626, 0.918, 16.586], [-14.418, 0.984, 16.539], [-9.378, 1.955, 16.638], [-9.342, -5.586, 16.646], [-14.387, -2.729, 16.749], [-4.708, -2.686, 16.783], [-7.131, 3.442, 16.955], [-7.25, -3.817, 16.927], [-10.721, -0.482, 17.252], [-0.861, -0.612, 17.24], [-15.49, 3.651, 19.828], [-11.256, 2.067, 19.688], [-16.572, 7.817, 19.728], [-18.667, 1.193, 19.803], [-14.405, -0.46, 19.866], [-19.745, 5.25, 19.909], [-22.054, -1.285, 19.882], [-17.707, -2.89, 19.833], [-22.981, 2.846, 19.774], [-13.654, 1.857, 21.345], [-19.076, 7.696, 21.193], [-14.811, 5.988, 21.347], [-16.917, -0.635, 21.372], [-22.299, 5.136, 21.331], [-17.94, 3.453, 21.403], [-20.198, -3.14, 21.299], [-25.524, 2.67, 21.199], [-21.192, 1.018, 21.289], [-17.329, 6.034, 23.814], [-13.016, 4.375, 23.814], [-8.703, 2.717, 23.814], [-20.564, 3.546, 23.814], [-16.251, 1.888, 23.814], [-11.938, 0.229, 23.814], [-23.799, 1.058, 23.814], [-19.486, -0.6, 23.814], [-15.173, -2.258, 23.814], [-15.532, 4.099, 25.324], [-11.219, 2.44, 25.324], [-16.61, 8.245, 25.324], [-18.767, 1.611, 25.324], [-14.454, -0.047, 25.324], [-19.845, 5.757, 25.324], [-22.002, -0.876, 25.324], [-17.689, -2.535, 25.324], [-23.08, 3.27, 25.324], [-13.735, 2.164, 27.595], [-19.126, 7.969, 27.595], [-14.813, 6.31, 27.595], [-16.97, -0.324, 27.595], [-22.361, 5.481, 27.595], [-18.048, 3.823, 27.595], [-20.205, -2.811, 27.595], [-25.596, 2.993, 27.595], [-21.283, 1.335, 27.595], [-17.329, 6.034, 29.105], [-13.016, 4.375, 29.105], [-8.703, 2.717, 29.105], [-20.564, 3.546, 29.105], [-16.251, 1.888, 29.105], [-11.938, 0.229, 29.105], [-23.799, 1.058, 29.105], [-19.486, -0.6, 29.105], [-15.173, -2.258, 29.105]]}, "structure_relaxed_by_DFT": {"cell_angstrom": [[-9.705, 7.463, 0.0], [-9.705, -7.463, 0.0], [0.0, 0.0, 34.605]], "elements": ["O", "O", "O", "O", "O", "O", "O", "O", "O", "O", "La", "La", "La", "La", "Si", "Si", "Si", "Si", "La", "La", "La", "La", "O", "O", "O", "O", "O", "O", "O", "O", "O", "O", "O", "O", "O", "O", "O", "O", "O", "O", "O", "O", "La", "La", "La", "La", "Si", "Si", "Si", "Si", "La", "La", "La", "La", "O", "O", "O", "O", "O", "O", "O", "O", "O", "O", "O", "O", "O", "O", "O", "O", "O", "O", "O", "O", "La", "La", "La", "La", "Si", "Si", "Si", "Si", "La", "La", "La", "La", "O", "O", "O", "O", "O", "O", "O", "O", "O", "O", "O", "O", "O", "O", "O", "O", "O", "O", "O", "O", "La", "La", "La", "La", "Si", "Si", "Si", "Si", "La", "La", "La", "La", "O", "O", "O", "O", "O", "O", "O", "O", "O", "O", "Sb", "Sb", "Sb", "Sb", "Sb", "Sb", "Sb", "Sb", "Sb", "Sb", "Sb", "Sb", "Sb", "Sb", "Sb", "Sb", "Sb", "Sb", "Sb", "Sb", "Sb", "Sb", "Sb", "Sb", "Sb", "Sb", "Sb", "Sb", "Sb", "Sb", "Sb", "Sb", "Sb", "Sb", "Sb", "Sb", "Sb", "Sb", "Sb", "Sb", "Sb", "Sb", "Sb", "Sb", "Sb", "Sb", "Sb", "Sb", "Sb", "Sb", "Sb", "Sb", "Sb", "Sb"], "positions_angstrom": [[-1.15, 0.616, 5.5], [-10.854, 0.616, 5.5], [-14.304, -3.569, 5.762], [-14.304, 3.894, 5.762], [-7.136, 2.738, 5.928], [-7.136, -4.725, 5.928], [-12.169, -1.864, 6.047], [-2.465, -1.864, 6.047], [-16.858, -0.92, 6.165], [-7.154, -0.92, 6.165], [-12.216, -4.778, 6.361], [-12.216, 2.685, 6.361], [-8.574, 0.905, 6.425], [-8.574, -6.558, 6.425], [-11.404, -0.537, 6.542], [-1.699, -0.537, 6.542], [-5.698, 3.066, 6.633], [-15.403, 3.066, 6.633], [-8.412, 4.7, 6.858], [-8.412, -2.763, 6.858], [-14.547, -1.312, 6.825], [-4.842, -1.312, 6.825], [-9.968, -4.585, 7.126], [-9.968, 2.878, 7.126], [-4.922, 1.775, 7.206], [-14.626, 1.775, 7.206], [-10.046, -0.945, 7.402], [-10.046, 6.518, 7.402], [-2.771, 0.322, 7.454], [-12.476, 0.322, 7.454], [-6.142, 4.211, 7.765], [-6.142, -3.252, 7.765], [-12.368, -4.26, 8.635], [-12.368, 3.203, 8.635], [-15.762, -0.319, 8.937], [-6.057, -0.319, 8.937], [-8.469, 0.986, 8.927], [-8.469, -6.477, 8.927], [-13.64, -1.86, 9.116], [-3.936, -1.86, 9.116], [-8.627, 4.664, 9.195], [-8.627, -2.799, 9.195], [-3.975, 1.092, 9.443], [-13.679, 1.092, 9.443], [-10.063, -4.665, 9.576], [-10.063, 2.798, 9.576], [-12.899, -3.145, 9.734], [-12.899, 4.318, 9.734], [-7.126, 0.577, 9.789], [-16.83, 0.577, 9.789], [-9.979, -0.926, 9.946], [-9.979, 6.537, 9.946], [-16.055, -2.574, 10.086], [-6.35, -2.574, 10.086], [-1.666, 0.945, 10.34], [-11.371, 0.945, 10.34], [-6.379, 1.868, 10.385], [-16.083, 1.868, 10.385], [-11.535, -2.76, 10.556], [-11.535, 4.703, 10.556], [-13.946, -4.008, 10.637], [-13.946, 3.455, 10.637], [-17.392, -0.508, 10.896], [-7.688, -0.508, 10.896], [-4.076, 0.485, 11.835], [-13.813, 0.491, 11.837], [-7.554, 3.981, 12.103], [-7.575, -3.42, 12.082], [-9.974, -4.685, 12.184], [-9.969, 2.741, 12.159], [-15.134, -1.876, 12.346], [-5.43, -1.865, 12.342], [-10.142, -0.926, 12.388], [-10.134, 6.508, 12.382], [-5.436, 2.565, 12.644], [-15.168, 2.584, 12.638], [-1.809, 0.926, 12.782], [-11.55, 0.936, 12.773], [-14.39, -0.584, 12.945], [-4.657, -0.591, 12.942], [-8.608, 3.111, 12.996], [-8.612, -4.276, 13.0], [-11.45, -2.782, 13.158], [-11.437, 4.662, 13.151], [-17.535, -1.131, 13.287], [-7.841, -1.048, 13.269], [-12.847, -4.662, 13.543], [-12.902, 2.816, 13.531], [-7.866, 1.822, 13.607], [-7.845, -5.548, 13.613], [-13.052, -0.987, 13.817], [-3.321, -1.005, 13.81], [-5.719, 0.32, 13.791], [-15.467, 0.305, 13.798], [-9.152, 4.222, 14.093], [-9.14, -3.162, 14.1], [-5.604, 3.199, 14.961], [-5.676, -4.154, 14.959], [-18.678, -0.268, 15.237], [-9.046, -0.268, 15.335], [-1.73, 0.927, 15.335], [-11.481, 0.99, 15.295], [-16.643, -1.899, 15.531], [-6.88, -1.702, 15.529], [-11.53, -2.82, 15.629], [-11.526, 4.587, 15.617], [-6.882, 1.222, 15.921], [-16.676, 1.356, 15.878], [-13.04, -4.693, 15.9], [-13.1, 2.798, 15.881], [-6.08, 4.323, 16.091], [-6.112, -3.008, 16.085], [-10.058, -6.927, 16.168], [-10.134, 0.633, 16.187], [-12.96, -0.87, 16.324], [-3.168, -0.909, 16.335], [-9.27, 4.646, 16.399], [-9.308, -2.593, 16.392], [-4.601, 0.909, 16.582], [-14.388, 0.968, 16.554], [-9.395, 1.988, 16.661], [-9.335, -5.577, 16.687], [-14.363, -2.735, 16.784], [-4.68, -2.695, 16.806], [-7.103, 3.43, 16.992], [-7.212, -3.825, 16.977], [-10.712, -0.465, 17.273], [-0.846, -0.613, 17.236], [-15.425, 3.621, 19.768], [-11.161, 2.027, 19.694], [-16.532, 7.741, 19.659], [-18.603, 1.151, 19.706], [-14.346, -0.494, 19.817], [-19.721, 5.232, 19.871], [-21.96, -1.358, 19.842], [-17.629, -2.928, 19.794], [-22.917, 2.816, 19.689], [-13.576, 1.813, 21.306], [-18.997, 7.643, 21.19], [-14.746, 5.942, 21.305], [-16.831, -0.665, 21.329], [-22.247, 5.083, 21.295], [-17.879, 3.401, 21.33], [-20.106, -3.186, 21.313], [-25.452, 2.607, 21.114], [-21.106, 0.984, 21.209], [-17.375, 6.024, 23.745], [-13.062, 4.366, 23.745], [-8.749, 2.707, 23.745], [-20.61, 3.537, 23.745], [-16.297, 1.878, 23.745], [-11.984, 0.22, 23.745], [-23.845, 1.049, 23.745], [-19.532, -0.61, 23.745], [-15.219, -2.268, 23.745], [-15.578, 4.089, 25.255], [-11.265, 2.431, 25.255], [-16.657, 8.236, 25.255], [-18.813, 1.602, 25.255], [-14.5, -0.057, 25.255], [-19.892, 5.748, 25.255], [-22.048, -0.886, 25.255], [-17.735, -2.544, 25.255], [-23.126, 3.26, 25.255], [-13.781, 2.154, 27.526], [-19.173, 7.959, 27.526], [-14.859, 6.301, 27.526], [-17.016, -0.333, 27.526], [-22.408, 5.471, 27.526], [-18.094, 3.813, 27.526], [-20.251, -2.821, 27.526], [-25.642, 2.984, 27.526], [-21.329, 1.325, 27.526], [-17.375, 6.024, 29.036], [-13.062, 4.366, 29.036], [-8.749, 2.707, 29.036], [-20.61, 3.537, 29.036], [-16.297, 1.878, 29.036], [-11.984, 0.22, 29.036], [-23.845, 1.049, 29.036], [-19.532, -0.61, 29.036], [-15.219, -2.268, 29.036]]}, "run_times": ["search of a film's placings with PET-MAD (182 atoms): 126 s on 16 vCPUs (Intel Xeon).", "r²SCAN+rVV10 relaxation of a slab, 5 runs (54 to 182 atoms): 28 to 517 s each on 16 vCPUs (AMD EPYC, Intel Xeon).", "r²SCAN+rVV10 levels of a slab (182 atoms): 112 s on 16 vCPUs (AMD EPYC)."]}